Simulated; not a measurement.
{"formula": "CaAuInAl", "space_group": "Cmc2_1", "property": "plasma frequency and Fermi velocity", "method": {"name": "r²SCAN", "program": "The DFT code and BoltzTraP2 26.3.1", "known_error": "In our tests on 28 metals, its plasma frequencies missed the measured ones by 13% in the median and were mostly too high, most of all in the magnets Fe and FeSn, at 1.7 and 2.6 times the measured."}, "notes": ["BoltzTraP2 interpolated the bands from 228 irreducible k-points. The sums over the Fermi surface are at 300 K, without spin–orbit coupling. The plasma frequency is Drude's, unscreened. All electrons are taken to have one mean free path λ, which isn't calculated. Correlations that make electrons heavier are left out."], "values": {"plasma_frequency_eV": 4.31, "rms_fermi_velocity_1e5_m_per_s": 7.48, "resistivity_times_mean_free_path_1e-16_ohm_m2": 21.6, "lowest_plasma_frequency_eV": 3.59, "highest_plasma_frequency_eV": 5.16, "resistivity_times_mean_free_path_along_best_axis_1e-16_ohm_m2": 15.5, "resistivity_times_mean_free_path_along_worst_axis_1e-16_ohm_m2": 31.3}, "structure": {"cell": {"a": 4.487, "b": 10.616, "c": 7.283}, "sites": [["Ca", "4a", 0, 0.076, 0], ["Au", "4a", 0, 0.2105, 0.4796], ["In", "4a", 0, 0.3788, 0.1848], ["Al", "4a", 0, 0.3478, 0.7919]], "relaxed_in": "r²SCAN", "starting_structure": "a calculated one from the Open Quantum Materials Database"}, "ground_state": {"method": "r²SCAN", "program": "dft", "energy_above_hull_meV_per_atom": 44, "magnetic_order": "none"}, "notes_on_the_results": {"notes": ["The plasma frequency is 5.16 eV along a, 4.00 along b and 3.59 along c, with a root mean square of 4.31. On their own k-mesh, these sums have 0.28 states per eV and atom at the Fermi level.", "The resistivity times λ is 15.5 × 10⁻¹⁶ Ω m² along a, 23.5 along b and 31.3 along c, with a harmonic mean of 21.6."]}, "run_times": {"this_property": ["r²SCAN single point with band energies (8 atoms, 300 k-points, bands at 90 k-points): 25 s on 4 vCPUs (AMD EPYC).", "r²SCAN single point with band energies, 2 runs (8 atoms, 300 k-points): 23 s (bands at 228 k-points) and 37 s (bands at 320 k-points) on 16 vCPUs (Intel Xeon).", "BoltzTraP2, band interpolation and Boltzmann transport, 2 runs (8 atoms, 4 bands): 6 s (228 irreducible k-points) and 7 s (90 irreducible k-points) on 4 vCPUs (AMD EPYC).", "Together these used 19 vCPU-minutes."]}}